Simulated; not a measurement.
{"material": "amorphous As₅₀In₁₀Ge₈Se₃₂", "nominal_atomic_percent": {"As": 50.0, "Ge": 8.0, "In": 10.0, "Se": 32.0}, "how_its_cells_were_made": "A learned potential (a NEP) cooled 6 melts of about 100 atoms (starting temperature 1200 K) at 0.7 K/ps, under 0.3 GPa, and another, PET-MAD, annealed them. VASP, in r²SCAN+rVV10 without spin, then relaxed each glass's atoms and volume at 0 K. The melts were cooled under a load, which was chosen to bring six trial glasses near their measured densities. So fast a quench leaves more disorder than a real glass has, and the composition may really crystallise or unmix.", "cell": "Number 5 of 6. One cell's values scatter about the glass's.", "atoms_in_the_cell": {"As": 50, "Ge": 8, "In": 10, "Se": 32}, "structure": {"method": "A learned potential's quench, last relaxed in r²SCAN+rVV10 by our DFT code.", "cubic_cell_side_angstrom": 13.965, "positions_angstrom": {"As": [[9.55, 11.9, 5.78], [8.24, 9.3, 9.72], [10.61, 13.44, 4.13], [10.65, 12.98, 7.76], [13.73, 13.65, 0.43], [5.22, 4.26, 3.45], [9.08, 2.47, 2.56], [0.54, 0.28, 2.79], [3.45, 12.43, 11.51], [6.63, 1.6, 5.7], [9.87, 3.03, 10.07], [2.06, 12.27, 2.74], [11.64, 10.0, 9.52], [7.08, 5.56, 2.39], [10.17, 8.07, 8.72], [5.27, 4.15, 10.64], [8.84, 4.54, 3.89], [12.5, 11.33, 7.56], [3.89, 1.2, 1.03], [2.13, 2.19, 2.45], [5.63, 5.02, 12.93], [1.23, 11.69, 0.46], [4.33, 13.01, 2.12], [10.42, 6.81, 10.89], [11.41, 10.24, 5.63], [8.85, 3.63, 0.39], [8.04, 10.92, 2.96], [5.87, 2.25, 2.12], [1.36, 13.61, 10.75], [10.05, 2.52, 6.18], [11.64, 0.59, 6.09], [1.27, 10.0, 10.43], [9.07, 1.62, 8.21], [6.29, 11.48, 4.69], [8.67, 5.05, 10.98], [6.55, 2.88, 13.81], [3.36, 9.42, 7.83], [13.54, 8.41, 9.57], [7.05, 5.19, 9.13], [5.57, 8.63, 7.03], [7.48, 10.11, 6.38], [4.34, 10.06, 4.06], [8.98, 13.27, 10.86], [12.46, 11.79, 3.98], [12.38, 4.69, 4.28], [6.86, 4.02, 5.29], [8.63, 8.21, 11.95], [8.34, 1.61, 11.46], [11.5, 10.74, 1.97], [4.65, 7.76, 4.91]], "Ge": [[3.77, 11.53, 9.14], [3.65, 5.88, 10.06], [0.1, 2.78, 8.77], [6.78, 7.63, 3.64], [6.53, 7.61, 9.14], [13.72, 9.93, 1.37], [12.14, 1.33, 11.98], [6.64, 12.69, 10.62]], "In": [[12.58, 3.73, 0.71], [4.44, 11.42, 13.91], [0.54, 13.59, 5.86], [0.09, 6.16, 6.82], [0.7, 6.87, 2.31], [3.04, 4.84, 13.62], [1.88, 8.58, 12.57], [10.24, 5.08, 7.48], [8.68, 11.82, 13.14], [3.1, 3.07, 7.46]], "Se": [[12.5, 3.71, 12.12], [11.5, 12.75, 0.7], [12.14, 5.89, 2.12], [8.51, 8.23, 5.17], [11.64, 6.58, 5.53], [0.31, 8.68, 7.29], [0.67, 2.49, 6.49], [13.84, 11.74, 11.29], [5.96, 12.21, 8.41], [2.2, 2.67, 9.9], [3.64, 9.03, 0.38], [12.67, 1.0, 9.47], [4.21, 1.61, 5.62], [4.65, 8.0, 10.56], [2.07, 13.15, 8.47], [2.95, 10.85, 5.89], [9.63, 1.47, 13.47], [6.67, 1.89, 8.08], [10.2, 9.74, 12.91], [13.04, 4.93, 8.89], [0.56, 9.16, 3.46], [11.51, 2.06, 2.38], [13.58, 8.06, 13.85], [7.76, 12.75, 1.42], [6.86, 9.16, 1.79], [1.18, 2.96, 0.33], [3.09, 6.15, 1.82], [0.86, 5.15, 4.51], [6.37, 10.76, 12.06], [5.0, 0.29, 11.4], [3.19, 5.73, 7.7], [1.76, 6.01, 11.57]]}}, "density": {"method": "The volume that VASP's r²SCAN+rVV10 gave after the learned potential's quench.", "known_error": "It was about 4% under the measured density in 32 chalcogenide glasses and films.", "g_per_cm3": 4.88}, "thermal_conductivity": {"method": "Calculated by the harmonic theory of Allen and Feldman, in r²SCAN+rVV10 without spin, by our plane-wave PAW DFT code. That relaxed the cell's atoms again at its volume, to 0.003 eV/Å, and found its force constants by perturbation theory, at 300 eV and Γ. They were interpolated to 4×4×4 wavevectors, with the long-ranged forces of the Born charges. A mode's diffusivity sums its couplings to the others by the heat flux, and we gave that sum's delta function a Gaussian's standard deviation of 0.43 meV, which is four spacings of the lower half of the modes. The modes have Bose–Einstein statistics, and the structure is frozen at every temperature. Anharmonicity, the long free paths of sound waves, any electrons' heat and a film's interfaces are left out.", "known_error": "It usually reads low, and it failed its check on changes. For about 35 chalcogenide glasses and films at room temperature, it gave a median of about 0.75 of the measured value, and 0.6 to 1.15 for eight in ten. Most bulk selenides read about 0.7, as did Ge₂Sb₂Te₅, the best-measured film, while one laboratory's films and two Te-rich glasses mostly read high. It followed the changes among bulk Ge–Ga–Se glasses, but among like tellurides it did worse than assuming none. Other temperatures are unchecked, and many such glasses soften or crystallise below 600 K.", "cautions": ["Some of these results are doubtful; see the notes after them."], "at_300_k_w_per_m_k": 0.163, "along_x_y_and_z_at_300_k_w_per_m_k": [0.153, 0.165, 0.17], "by_temperature_w_per_m_k": {"100 K": 0.146, "150 K": 0.156, "200 K": 0.16, "250 K": 0.162, "300 K": 0.163, "400 K": 0.164, "500 K": 0.164, "600 K": 0.165}, "notes_on_the_results": {"cautions": ["In this cell, some interpolated modes away from Γ are imaginary, and are left out."]}}, "dielectric_response": {"method": "Perturbation theory in r²SCAN+rVV10 by our DFT code, on one shifted k-point, with the ions' part from the harmonic modes at Γ. One soft mode can dominate that part in a cell.", "known_error": "These weren't checked against measurements, and defect levels in a quenched cell's gap can inflate them. In 99 chalcogenide cells the electronic constant was a median 6% above that of a method in VASP, and the static one 9%. In this cell, the program warned that the k-points may be too few for this response.", "electronic_dielectric_constant": 11.5, "static_dielectric_constant": 30.5, "mean_born_charges_e": {"As": 0.22, "Ge": 2.21, "In": 2.88, "Se": -1.8}}, "run_times": ["r²SCAN+rVV10 relaxation, perturbation theory with a field and Allen–Feldman sums in our DFT code (100 atoms): 1,296 s on 16 vCPUs (AMD EPYC)."]}